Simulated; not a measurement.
{"material": "amorphous Be₂La₂O₅ on GaN", "family": "amorphous insulators on GaN and silicon carbide", "design": {"channel": "GaN", "host": "Be", "guest": "La", "share": 0.5, "nitrogen": 0}, "what": "one periodic stack of amorphous Be₂La₂O₅ and GaN(0001), with two interfaces", "formula": "Be26Ga120La26H18N120O74", "method": "Quenched from the melt with the learned potential PET-MAD, and partly relaxed in r²SCAN with the channel's inner planes held. The barriers use this stack's line-up, HSE06 edges for the channel, and dielectric-dependent PBE0 edges for the vibrating glass. The channel is two mirrored halves, whose backs are capped with hydrogen and face each other across a gap.", "check_against_measurements": {"summary": "Barriers for holes were compared with 18 photoemission values from three groups, mostly of simple oxides on GaN. A change of insulator within one group's values was 0.63 eV off, against 1.03 eV for predicting no change, but among the metal oxides alone it was hardly better than predicting no change. Barriers for electrons failed the same check (1.6 eV off, no better than no change), and oxynitrides, the interface's own dipole and the other properties are unchecked.", "properties": {"barrier for holes": {"bar": "missed, with an error in a change of 0.63 eV, where 0.5 was allowed and predicting no change gives 1.03", "least_change_taken_as_resolved": "0.65 eV"}}, "failed": {"barrier for electrons": "an error in a change of 1.63 eV, against a bar of 0.50 and 1.60 for predicting no change"}}, "known_limit": "Against 12 measured cases on GaN and SiC, ten of this method's conduction edges were within about 0.8 eV, as often high as low. MgO's was about 3 eV too low, and that of an oxide of Al and Ti 1.5 eV too high. So a change in the barrier for electrons between insulators was no better than predicting none.", "caveats": ["By our own rule, a cell is partly crystallised if its cations' strongest Bragg peak is over half a perfect crystal's. Glassy ones have 0.15 to 0.4 of it, and some lie between.", "The hybrid's gaps of these glasses can miss those of real films by about 2 eV either way. Silica's is 9.9 eV against a measured 8.9 (Afanas'ev and Stesmans, 2000), and MgO's barriers on GaN are 2.3 eV for holes and 0.1 for electrons, against a measured 1.2 and 2.8 (Supardan and colleagues, 2019)."], "against_photoemission": "This very pair wasn't compared. In the check's La₂O₃ on GaN, the barrier for holes is 0.97 eV below one group's measured value. This design may miss by another amount.", "quench_ps": 14.1, "partly_crystallised": false, "strongest_bragg_peak_of_the_cations": 0.14, "barriers_ev": {"electrons": 1.771, "holes": 0.971}, "r2scan_gap_at_one_k_point_ev": 2.389, "largest_force_left_ev_angstrom": 0.092, "structure_from_learned_potential": {"lattice_angstrom": [[9.567, 5.524, 0.0], [-9.567, 5.524, 0.0], [0.0, 0.0, 46.536]], "sites_fractional": [["Ga", 0.9988, 0.4955, 0.6002], ["Ga", 0.1681, 0.8362, 0.605], ["Ga", 0.9927, 0.9943, 0.6003], ["Ga", 0.1575, 0.324, 0.6039], ["Ga", 0.326, 0.6579, 0.6021], ["Ga", 0.3367, 0.162, 0.6037], ["Ga", 0.4974, 0.491, 0.6038], ["Ga", 0.6619, 0.827, 0.6028], ["Ga", 0.4962, 0.9938, 0.6022], ["Ga", 0.665, 0.3295, 0.6019], ["Ga", 0.8347, 0.6611, 0.6026], ["Ga", 0.828, 0.1616, 0.6013], ["N", 0.1637, 0.6674, 0.5894], ["N", 0.3318, 0.9965, 0.5886], ["N", 0.1668, 0.1622, 0.5906], ["N", 0.3283, 0.4903, 0.5904], ["N", 0.4947, 0.825, 0.5895], ["N", 0.4979, 0.3284, 0.5883], ["N", 0.6648, 0.6599, 0.5902], ["N", 0.8261, 0.9946, 0.5879], ["N", 0.6614, 0.1612, 0.5885], ["N", 0.8319, 0.4943, 0.5883], ["N", 0.9997, 0.8302, 0.5893], ["N", 0.9983, 0.3287, 0.5882], ["Ga", 0.1667, 0.668, 0.5471], ["Ga", 0.3329, 0.9997, 0.5471], ["Ga", 0.1678, 0.1668, 0.5475], ["Ga", 0.3329, 0.4983, 0.5476], ["Ga", 0.4997, 0.8326, 0.5472], ["Ga", 0.4996, 0.3327, 0.5469], ["Ga", 0.6664, 0.6655, 0.5476], ["Ga", 0.832, 0.9993, 0.5464], ["Ga", 0.6657, 0.1661, 0.5468], ["Ga", 0.8327, 0.4992, 0.5466], ["Ga", 0.0006, 0.8325, 0.5472], ["Ga", 0.0002, 0.3326, 0.5465], ["N", 0.0, 0.5, 0.5334], ["N", 0.1667, 0.8333, 0.5334], ["N", 0.0, 0.0, 0.5334], ["N", 0.1667, 0.3333, 0.5334], ["N", 0.3333, 0.6667, 0.5334], ["N", 0.3333, 0.1667, 0.5334], ["N", 0.5, 0.5, 0.5334], ["N", 0.6667, 0.8333, 0.5334], ["N", 0.5, 0.0, 0.5334], ["N", 0.6667, 0.3333, 0.5334], ["N", 0.8333, 0.6667, 0.5334], ["N", 0.8333, 0.1667, 0.5334], ["Ga", 0.0, 0.5, 0.4913], ["Ga", 0.1667, 0.8333, 0.4913], ["Ga", 0.0, 0.0, 0.4913], ["Ga", 0.1667, 0.3333, 0.4913], ["Ga", 0.3333, 0.6667, 0.4913], ["Ga", 0.3333, 0.1667, 0.4913], ["Ga", 0.5, 0.5, 0.4913], ["Ga", 0.6667, 0.8333, 0.4913], ["Ga", 0.5, 0.0, 0.4913], ["Ga", 0.6667, 0.3333, 0.4913], ["Ga", 0.8333, 0.6667, 0.4913], ["Ga", 0.8333, 0.1667, 0.4913], ["N", 0.1667, 0.6667, 0.4775], ["N", 0.3333, 1.0, 0.4775], ["N", 0.1667, 0.1667, 0.4775], ["N", 0.3333, 0.5, 0.4775], ["N", 0.5, 0.8333, 0.4775], ["N", 0.5, 0.3333, 0.4775], ["N", 0.6667, 0.6667, 0.4775], ["N", 0.8333, 1.0, 0.4775], ["N", 0.6667, 0.1667, 0.4775], ["N", 0.8333, 0.5, 0.4775], ["N", 0.0, 0.8333, 0.4775], ["N", 1.0, 0.3333, 0.4775], ["Ga", 0.1667, 0.6667, 0.4355], ["Ga", 0.3333, 1.0, 0.4355], ["Ga", 0.1667, 0.1667, 0.4355], ["Ga", 0.3333, 0.5, 0.4355], ["Ga", 0.5, 0.8333, 0.4355], ["Ga", 0.5, 0.3333, 0.4355], ["Ga", 0.6667, 0.6667, 0.4355], ["Ga", 0.8333, 1.0, 0.4355], ["Ga", 0.6667, 0.1667, 0.4355], ["Ga", 0.8333, 0.5, 0.4355], ["Ga", 0.0, 0.8333, 0.4355], ["Ga", 1.0, 0.3333, 0.4355], ["N", 0.0, 0.5, 0.4217], ["N", 0.1667, 0.8333, 0.4217], ["N", 0.0, 0.0, 0.4217], ["N", 0.1667, 0.3333, 0.4217], ["N", 0.3333, 0.6667, 0.4217], ["N", 0.3333, 0.1667, 0.4217], ["N", 0.5, 0.5, 0.4217], ["N", 0.6667, 0.8333, 0.4217], ["N", 0.5, 0.0, 0.4217], ["N", 0.6667, 0.3333, 0.4217], ["N", 0.8333, 0.6667, 0.4217], ["N", 0.8333, 0.1667, 0.4217], ["Ga", 0.0, 0.5, 0.3797], ["Ga", 0.1667, 0.8333, 0.3797], ["Ga", 0.0, 0.0, 0.3797], ["Ga", 0.1667, 0.3333, 0.3797], ["Ga", 0.3333, 0.6667, 0.3797], ["Ga", 0.3333, 0.1667, 0.3797], ["Ga", 0.5, 0.5, 0.3797], ["Ga", 0.6667, 0.8333, 0.3797], ["Ga", 0.5, 0.0, 0.3797], ["Ga", 0.6667, 0.3333, 0.3797], ["Ga", 0.8333, 0.6667, 0.3797], ["Ga", 0.8333, 0.1667, 0.3797], ["N", 0.1667, 0.6667, 0.3659], ["N", 0.3333, 1.0, 0.3659], ["N", 0.1667, 0.1667, 0.3659], ["N", 0.3333, 0.5, 0.3659], ["N", 0.5, 0.8333, 0.3659], ["N", 0.5, 0.3333, 0.3659], ["N", 0.6667, 0.6667, 0.3659], ["N", 0.8333, 1.0, 0.3659], ["N", 0.6667, 0.1667, 0.3659], ["N", 0.8333, 0.5, 0.3659], ["N", 0.0, 0.8333, 0.3659], ["N", 1.0, 0.3333, 0.3659], ["H", 0.3333, 1.0, 0.344], ["H", 0.1667, 0.1667, 0.344], ["H", 0.3333, 0.5, 0.344], ["H", 0.5, 0.8333, 0.344], ["H", 0.6667, 0.6667, 0.344], ["H", 0.6667, 0.1667, 0.344], ["H", 0.8333, 0.5, 0.344], ["H", 0.0, 0.8333, 0.344], ["H", 1.0, 0.3333, 0.344], ["Ga", 0.0074, 0.5039, 0.9959], ["Ga", 0.17, 0.8374, 0.9998], ["Ga", 0.9981, 0.9932, 0.0003], ["Ga", 0.1709, 0.338, 0.0027], ["Ga", 0.3438, 0.6706, 0.0008], ["Ga", 0.3255, 0.1641, 0.9999], ["Ga", 0.5071, 0.5019, 0.002], ["Ga", 0.6706, 0.8323, 0.9994], ["Ga", 0.5032, 0.0033, 0.0023], ["Ga", 0.6695, 0.3366, 0.9998], ["Ga", 0.8349, 0.6632, 1.0], ["Ga", 0.8379, 0.1701, 0.9986], ["N", 0.1741, 0.67, 0.0119], ["N", 0.3342, 0.0029, 0.0145], ["N", 0.1613, 0.165, 0.0142], ["N", 0.3406, 0.5034, 0.0149], ["N", 0.5062, 0.8358, 0.0142], ["N", 0.4973, 0.3301, 0.0132], ["N", 0.6707, 0.6675, 0.0145], ["N", 0.8347, 0.0002, 0.0129], ["N", 0.6728, 0.172, 0.0136], ["N", 0.8398, 0.4995, 0.0131], ["N", 0.0002, 0.8293, 0.014], ["N", 0.0032, 0.3381, 0.0131], ["Ga", 0.1669, 0.6666, 0.0549], ["Ga", 0.3331, 0.0002, 0.0561], ["Ga", 0.1659, 0.166, 0.0561], ["Ga", 0.3345, 0.5008, 0.0567], ["Ga", 0.5011, 0.8334, 0.0561], ["Ga", 0.4996, 0.3323, 0.0557], ["Ga", 0.6677, 0.6673, 0.0562], ["Ga", 0.8335, 0.0003, 0.0553], ["Ga", 0.6683, 0.1681, 0.0557], ["Ga", 0.8349, 0.5, 0.0552], ["Ga", 0.9999, 0.8325, 0.0559], ["Ga", 0.9995, 0.3344, 0.0553], ["N", 0.0, 0.5, 0.0696], ["N", 0.1667, 0.8333, 0.0696], ["N", 0.0, 0.0, 0.0696], ["N", 0.1667, 0.3333, 0.0696], ["N", 0.3333, 0.6667, 0.0696], ["N", 0.3333, 0.1667, 0.0696], ["N", 0.5, 0.5, 0.0696], ["N", 0.6667, 0.8333, 0.0696], ["N", 0.5, 0.0, 0.0696], ["N", 0.6667, 0.3333, 0.0696], ["N", 0.8333, 0.6667, 0.0696], ["N", 0.8333, 0.1667, 0.0696], ["Ga", 0.0, 0.5, 0.1116], ["Ga", 0.1667, 0.8333, 0.1116], ["Ga", 0.0, 0.0, 0.1116], ["Ga", 0.1667, 0.3333, 0.1116], ["Ga", 0.3333, 0.6667, 0.1116], ["Ga", 0.3333, 0.1667, 0.1116], ["Ga", 0.5, 0.5, 0.1116], ["Ga", 0.6667, 0.8333, 0.1116], ["Ga", 0.5, 0.0, 0.1116], ["Ga", 0.6667, 0.3333, 0.1116], ["Ga", 0.8333, 0.6667, 0.1116], ["Ga", 0.8333, 0.1667, 0.1116], ["N", 0.1667, 0.6667, 0.1254], ["N", 0.3333, 1.0, 0.1254], ["N", 0.1667, 0.1667, 0.1254], ["N", 0.3333, 0.5, 0.1254], ["N", 0.5, 0.8333, 0.1254], ["N", 0.5, 0.3333, 0.1254], ["N", 0.6667, 0.6667, 0.1254], ["N", 0.8333, 1.0, 0.1254], ["N", 0.6667, 0.1667, 0.1254], ["N", 0.8333, 0.5, 0.1254], ["N", 0.0, 0.8333, 0.1254], ["N", 1.0, 0.3333, 0.1254], ["Ga", 0.1667, 0.6667, 0.1674], ["Ga", 0.3333, 1.0, 0.1674], ["Ga", 0.1667, 0.1667, 0.1674], ["Ga", 0.3333, 0.5, 0.1674], ["Ga", 0.5, 0.8333, 0.1674], ["Ga", 0.5, 0.3333, 0.1674], ["Ga", 0.6667, 0.6667, 0.1674], ["Ga", 0.8333, 1.0, 0.1674], ["Ga", 0.6667, 0.1667, 0.1674], ["Ga", 0.8333, 0.5, 0.1674], ["Ga", 0.0, 0.8333, 0.1674], ["Ga", 1.0, 0.3333, 0.1674], ["N", 0.0, 0.5, 0.1812], ["N", 0.1667, 0.8333, 0.1812], ["N", 0.0, 0.0, 0.1812], ["N", 0.1667, 0.3333, 0.1812], ["N", 0.3333, 0.6667, 0.1812], ["N", 0.3333, 0.1667, 0.1812], ["N", 0.5, 0.5, 0.1812], ["N", 0.6667, 0.8333, 0.1812], ["N", 0.5, 0.0, 0.1812], ["N", 0.6667, 0.3333, 0.1812], ["N", 0.8333, 0.6667, 0.1812], ["N", 0.8333, 0.1667, 0.1812], ["Ga", 0.0, 0.5, 0.2232], ["Ga", 0.1667, 0.8333, 0.2232], ["Ga", 0.0, 0.0, 0.2232], ["Ga", 0.1667, 0.3333, 0.2232], ["Ga", 0.3333, 0.6667, 0.2232], ["Ga", 0.3333, 0.1667, 0.2232], ["Ga", 0.5, 0.5, 0.2232], ["Ga", 0.6667, 0.8333, 0.2232], ["Ga", 0.5, 0.0, 0.2232], ["Ga", 0.6667, 0.3333, 0.2232], ["Ga", 0.8333, 0.6667, 0.2232], ["Ga", 0.8333, 0.1667, 0.2232], ["N", 0.1667, 0.6667, 0.237], ["N", 0.3333, 1.0, 0.237], ["N", 0.1667, 0.1667, 0.237], ["N", 0.3333, 0.5, 0.237], ["N", 0.5, 0.8333, 0.237], ["N", 0.5, 0.3333, 0.237], ["N", 0.6667, 0.6667, 0.237], ["N", 0.8333, 1.0, 0.237], ["N", 0.6667, 0.1667, 0.237], ["N", 0.8333, 0.5, 0.237], ["N", 0.0, 0.8333, 0.237], ["N", 1.0, 0.3333, 0.237], ["H", 0.3333, 1.0, 0.2589], ["H", 0.1667, 0.1667, 0.2589], ["H", 0.3333, 0.5, 0.2589], ["H", 0.5, 0.8333, 0.2589], ["H", 0.6667, 0.6667, 0.2589], ["H", 0.6667, 0.1667, 0.2589], ["H", 0.8333, 0.5, 0.2589], ["H", 0.0, 0.8333, 0.2589], ["H", 1.0, 0.3333, 0.2589], ["O", 0.4087, 0.2043, 0.8883], ["La", 0.291, 0.0486, 0.7992], ["O", 0.4298, 0.9323, 0.8133], ["O", 0.0574, 0.7143, 0.8981], ["Be", 0.4234, 0.0533, 0.722], ["Be", 0.9228, 0.3033, 0.8584], ["La", 0.6714, 0.1118, 0.7999], ["O", 0.7823, 0.1878, 0.8456], ["Be", 0.4746, 0.7464, 0.8877], ["O", 0.5193, 0.3351, 0.6882], ["O", 0.4736, 0.5872, 0.6959], ["La", 0.6517, 0.1678, 0.6727], ["O", 0.9364, 0.4375, 0.8698], ["La", 0.8507, 0.4365, 0.9218], ["O", 0.6575, 0.3386, 0.6416], ["O", 0.4713, 0.6852, 0.821], ["La", 0.3083, 0.3625, 0.6808], ["Be", 0.5861, 0.3351, 0.7185], ["Be", 0.5228, 0.6627, 0.7273], ["La", 0.4533, 0.0221, 0.8638], ["O", 0.0518, 0.8136, 0.7339], ["O", 0.6898, 0.2117, 0.9095], ["O", 0.7998, 0.6356, 0.9611], ["O", 0.1727, 0.8613, 0.9603], ["O", 0.6665, 0.823, 0.6425], ["O", 0.2016, 0.8968, 0.8567], ["O", 0.1591, 0.0004, 0.9117], ["O", 0.2109, 0.3715, 0.9634], ["La", 0.0656, 0.861, 0.686], ["Be", 0.1892, 0.311, 0.8658], ["O", 0.6365, 0.9596, 0.7611], ["O", 0.8646, 0.6509, 0.6414], ["O", 0.8265, 0.1822, 0.64], ["O", 0.156, 0.5573, 0.6892], ["O", 0.9153, 0.04, 0.7246], ["O", 0.5247, 0.2009, 0.825], ["O", 0.0041, 0.4873, 0.6413], ["Be", 0.5899, 0.8066, 0.8361], ["O", 0.8558, 0.1715, 0.9592], ["O", 0.9769, 0.4492, 0.7339], ["O", 0.6701, 0.9738, 0.7016], ["O", 0.3075, 0.2516, 0.7901], ["La", 0.8806, 0.7615, 0.8289], ["O", 0.3303, 0.9824, 0.7493], ["Be", 0.0604, 0.1463, 0.7127], ["O", 0.4288, 0.9432, 0.9097], ["La", 0.0561, 0.1817, 0.937], ["Be", 0.6003, 0.8857, 0.7312], ["Be", 0.9837, 0.4764, 0.699], ["O", 0.3132, 0.3858, 0.846], ["La", 0.2415, 0.7382, 0.9311], ["O", 0.2817, 0.1416, 0.9605], ["O", 0.9621, 0.9926, 0.6396], ["La", 0.1154, 0.2658, 0.8024], ["La", 0.4754, 0.1618, 0.9345], ["O", 0.7802, 0.3451, 0.7865], ["O", 0.6723, 0.486, 0.7318], ["O", 0.9021, 0.1549, 0.7794], ["La", 0.4902, 0.462, 0.8842], ["La", 0.8522, 0.7926, 0.9241], ["O", 0.6788, 0.5119, 0.9148], ["O", 0.4951, 0.5677, 0.7549], ["O", 0.4428, 0.7575, 0.7281], ["O", 0.1159, 0.1127, 0.6845], ["Be", 0.1594, 0.9883, 0.9489], ["O", 0.3744, 0.9924, 0.6904], ["La", 0.917, 0.5771, 0.7644], ["Be", 0.1908, 0.8374, 0.7469], ["La", 0.4664, 0.4856, 0.805], ["Be", 0.6556, 0.504, 0.9496], ["Be", 0.9159, 0.5562, 0.655], ["O", 0.0069, 0.9732, 0.96], ["O", 0.9142, 0.5678, 0.6874], ["O", 0.86, 0.0084, 0.9101], ["O", 0.1048, 0.2855, 0.645], ["O", 0.9406, 0.8574, 0.874], ["O", 0.6534, 0.3612, 0.9605], ["La", 0.4006, 0.7653, 0.7822], ["Be", 0.1558, 0.5616, 0.6568], ["O", 0.6874, 0.7849, 0.729], ["O", 0.9548, 0.6109, 0.8186], ["O", 0.0397, 0.2659, 0.8549], ["O", 0.483, 0.985, 0.6421], ["O", 0.507, 0.006, 0.9636], ["La", 0.8414, 0.9132, 0.77], ["Be", 0.8167, 0.8914, 0.6538], ["O", 0.4898, 0.451, 0.6429], ["O", 0.6674, 0.8141, 0.9594], ["O", 0.2359, 0.4877, 0.7867], ["O", 0.1791, 0.7086, 0.7633], ["Be", 0.0971, 0.8713, 0.8844], ["O", 0.3786, 0.6511, 0.9601], ["La", 0.7425, 0.3953, 0.8346], ["O", 0.8368, 0.8438, 0.6834], ["Be", 0.0536, 0.1286, 0.6559], ["O", 0.3144, 0.6754, 0.8845], ["O", 0.7371, 0.8873, 0.821], ["O", 0.7495, 0.6544, 0.7789], ["Be", 0.9529, 0.3057, 0.6551], ["O", 0.5851, 0.8652, 0.8668], ["O", 0.9038, 0.3124, 0.6867], ["Be", 0.5356, 0.6854, 0.9458], ["La", 0.4536, 0.7882, 0.6752], ["La", 0.832, 0.2083, 0.7355], ["O", 0.0278, 0.5241, 0.9564], ["La", 0.8524, 0.0192, 0.8623], ["Be", 0.2531, 0.1446, 0.8958], ["La", 0.6889, 0.589, 0.6815], ["O", 0.149, 0.2973, 0.7226], ["O", 0.6446, 0.5384, 0.845], ["O", 0.5813, 0.1924, 0.7245], ["Be", 0.7856, 0.9122, 0.7072], ["Be", 0.5087, 0.3156, 0.6522], ["Be", 0.3507, 0.0041, 0.6554], ["La", 0.6606, 0.0007, 0.9306], ["Be", 0.3516, 0.4971, 0.9597], ["O", 0.541, 0.693, 0.9112], ["Be", 0.6447, 0.5815, 0.7529], ["La", 0.1376, 0.652, 0.8554], ["O", 0.506, 0.5168, 0.9591], ["La", 0.2162, 0.5212, 0.7377], ["O", 0.2061, 0.2571, 0.8951], ["O", 0.035, 0.9724, 0.8028], ["O", 0.3727, 0.1634, 0.6435], ["O", 0.1992, 0.8742, 0.6443], ["O", 0.2967, 0.6275, 0.6413]]}, "structure_after_r2scan": {"lattice_angstrom": [[9.567, 5.524, 0.0], [-9.567, 5.524, 0.0], [0.0, 0.0, 46.536]], "sites_fractional": [["Ga", 0.9993, 0.4971, 0.6005], ["Ga", 0.169, 0.8378, 0.6051], ["Ga", 0.9934, 0.9957, 0.6005], ["Ga", 0.1589, 0.3258, 0.6039], ["Ga", 0.3267, 0.6591, 0.6024], ["Ga", 0.3377, 0.1634, 0.6038], ["Ga", 0.4979, 0.4926, 0.6037], ["Ga", 0.6626, 0.828, 0.603], ["Ga", 0.4969, 0.995, 0.6024], ["Ga", 0.6655, 0.3313, 0.6021], ["Ga", 0.8351, 0.6627, 0.6027], ["Ga", 0.8289, 0.1634, 0.6017], ["N", 0.1643, 0.6685, 0.5894], ["N", 0.3326, 0.9978, 0.5886], ["N", 0.1674, 0.1633, 0.5905], ["N", 0.329, 0.4919, 0.5902], ["N", 0.4953, 0.8262, 0.5895], ["N", 0.4985, 0.3297, 0.5882], ["N", 0.6654, 0.6612, 0.59], ["N", 0.8268, 0.9963, 0.588], ["N", 0.6621, 0.1627, 0.5886], ["N", 0.8327, 0.4959, 0.5883], ["N", 0.0005, 0.8318, 0.5893], ["N", 0.9991, 0.3305, 0.5883], ["Ga", 0.1667, 0.6682, 0.5473], ["Ga", 0.3331, 0.9999, 0.5472], ["Ga", 0.1679, 0.167, 0.5477], ["Ga", 0.3329, 0.4985, 0.5477], ["Ga", 0.4996, 0.8327, 0.5474], ["Ga", 0.4996, 0.3328, 0.547], ["Ga", 0.6664, 0.6657, 0.5477], ["Ga", 0.8319, 0.9995, 0.5466], ["Ga", 0.6657, 0.1663, 0.547], ["Ga", 0.8329, 0.4994, 0.5467], ["Ga", 0.0007, 0.8327, 0.5473], ["Ga", 0.0003, 0.3329, 0.5467], ["N", 0.0, 0.5, 0.5334], ["N", 0.1667, 0.8333, 0.5334], ["N", 0.0, 0.0, 0.5334], ["N", 0.1667, 0.3333, 0.5334], ["N", 0.3333, 0.6667, 0.5334], ["N", 0.3333, 0.1667, 0.5334], ["N", 0.5, 0.5, 0.5334], ["N", 0.6667, 0.8333, 0.5334], ["N", 0.5, 0.0, 0.5334], ["N", 0.6667, 0.3333, 0.5334], ["N", 0.8333, 0.6667, 0.5334], ["N", 0.8333, 0.1667, 0.5334], ["Ga", 0.0, 0.5, 0.4913], ["Ga", 0.1667, 0.8333, 0.4913], ["Ga", 0.0, 0.0, 0.4913], ["Ga", 0.1667, 0.3333, 0.4913], ["Ga", 0.3333, 0.6667, 0.4913], ["Ga", 0.3333, 0.1667, 0.4913], ["Ga", 0.5, 0.5, 0.4913], ["Ga", 0.6667, 0.8333, 0.4913], ["Ga", 0.5, 0.0, 0.4913], ["Ga", 0.6667, 0.3333, 0.4913], ["Ga", 0.8333, 0.6667, 0.4913], ["Ga", 0.8333, 0.1667, 0.4913], ["N", 0.1667, 0.6667, 0.4775], ["N", 0.3333, 1.0, 0.4775], ["N", 0.1667, 0.1667, 0.4775], ["N", 0.3333, 0.5, 0.4775], ["N", 0.5, 0.8333, 0.4775], ["N", 0.5, 0.3333, 0.4775], ["N", 0.6667, 0.6667, 0.4775], ["N", 0.8333, 1.0, 0.4775], ["N", 0.6667, 0.1667, 0.4775], ["N", 0.8333, 0.5, 0.4775], ["N", 0.0, 0.8333, 0.4775], ["N", 1.0, 0.3333, 0.4775], ["Ga", 0.1667, 0.6667, 0.4355], ["Ga", 0.3333, 1.0, 0.4355], ["Ga", 0.1667, 0.1667, 0.4355], ["Ga", 0.3333, 0.5, 0.4355], ["Ga", 0.5, 0.8333, 0.4355], ["Ga", 0.5, 0.3333, 0.4355], ["Ga", 0.6667, 0.6667, 0.4355], ["Ga", 0.8333, 1.0, 0.4355], ["Ga", 0.6667, 0.1667, 0.4355], ["Ga", 0.8333, 0.5, 0.4355], ["Ga", 0.0, 0.8333, 0.4355], ["Ga", 1.0, 0.3333, 0.4355], ["N", 0.0, 0.5, 0.4217], ["N", 0.1667, 0.8333, 0.4217], ["N", 0.0, 0.0, 0.4217], ["N", 0.1667, 0.3333, 0.4217], ["N", 0.3333, 0.6667, 0.4217], ["N", 0.3333, 0.1667, 0.4217], ["N", 0.5, 0.5, 0.4217], ["N", 0.6667, 0.8333, 0.4217], ["N", 0.5, 0.0, 0.4217], ["N", 0.6667, 0.3333, 0.4217], ["N", 0.8333, 0.6667, 0.4217], ["N", 0.8333, 0.1667, 0.4217], ["Ga", 0.0, 0.5, 0.3797], ["Ga", 0.1667, 0.8333, 0.3797], ["Ga", 0.0, 0.0, 0.3797], ["Ga", 0.1667, 0.3333, 0.3797], ["Ga", 0.3333, 0.6667, 0.3797], ["Ga", 0.3333, 0.1667, 0.3797], ["Ga", 0.5, 0.5, 0.3797], ["Ga", 0.6667, 0.8333, 0.3797], ["Ga", 0.5, 0.0, 0.3797], ["Ga", 0.6667, 0.3333, 0.3797], ["Ga", 0.8333, 0.6667, 0.3797], ["Ga", 0.8333, 0.1667, 0.3797], ["N", 0.1667, 0.6667, 0.3659], ["N", 0.3333, 1.0, 0.3659], ["N", 0.1667, 0.1667, 0.3659], ["N", 0.3333, 0.5, 0.3659], ["N", 0.5, 0.8333, 0.3659], ["N", 0.5, 0.3333, 0.3659], ["N", 0.6667, 0.6667, 0.3659], ["N", 0.8333, 1.0, 0.3659], ["N", 0.6667, 0.1667, 0.3659], ["N", 0.8333, 0.5, 0.3659], ["N", 0.0, 0.8333, 0.3659], ["N", 1.0, 0.3333, 0.3659], ["H", 0.3333, 1.0, 0.344], ["H", 0.1667, 0.1667, 0.344], ["H", 0.3333, 0.5, 0.344], ["H", 0.5, 0.8333, 0.344], ["H", 0.6667, 0.6667, 0.344], ["H", 0.6667, 0.1667, 0.344], ["H", 0.8333, 0.5, 0.344], ["H", 0.0, 0.8333, 0.344], ["H", 1.0, 0.3333, 0.344], ["Ga", 0.0066, 0.5054, 0.996], ["Ga", 0.1695, 0.8399, 0.9997], ["Ga", 0.9981, 0.9961, 0.0004], ["Ga", 0.1709, 0.3396, 0.0026], ["Ga", 0.3432, 0.6726, 0.0009], ["Ga", 0.3257, 0.166, 0.0002], ["Ga", 0.5069, 0.5038, 0.0017], ["Ga", 0.6703, 0.8342, 0.9997], ["Ga", 0.5026, 0.0049, 0.0022], ["Ga", 0.6695, 0.339, 0.9997], ["Ga", 0.8347, 0.6655, 0.9999], ["Ga", 0.8371, 0.1718, 0.9986], ["N", 0.1736, 0.672, 0.012], ["N", 0.3341, 0.0045, 0.0147], ["N", 0.1616, 0.1671, 0.0145], ["N", 0.3406, 0.5054, 0.015], ["N", 0.506, 0.8376, 0.0144], ["N", 0.4976, 0.3326, 0.0134], ["N", 0.6704, 0.6689, 0.0146], ["N", 0.8345, 0.0023, 0.0132], ["N", 0.6724, 0.1741, 0.0137], ["N", 0.8397, 0.5017, 0.0132], ["N", 0.9998, 0.8317, 0.0141], ["N", 0.0032, 0.3396, 0.0132], ["Ga", 0.1669, 0.667, 0.0548], ["Ga", 0.3331, 0.0004, 0.056], ["Ga", 0.1658, 0.1663, 0.0561], ["Ga", 0.3346, 0.501, 0.0566], ["Ga", 0.501, 0.8337, 0.056], ["Ga", 0.4995, 0.3327, 0.0556], ["Ga", 0.6676, 0.6674, 0.0561], ["Ga", 0.8335, 0.0005, 0.0553], ["Ga", 0.6683, 0.1684, 0.0555], ["Ga", 0.8349, 0.5003, 0.0551], ["Ga", 0.9997, 0.8327, 0.0557], ["Ga", 0.9995, 0.3346, 0.0552], ["N", 0.0, 0.5, 0.0696], ["N", 0.1667, 0.8333, 0.0696], ["N", 0.0, 0.0, 0.0696], ["N", 0.1667, 0.3333, 0.0696], ["N", 0.3333, 0.6667, 0.0696], ["N", 0.3333, 0.1667, 0.0696], ["N", 0.5, 0.5, 0.0696], ["N", 0.6667, 0.8333, 0.0696], ["N", 0.5, 0.0, 0.0696], ["N", 0.6667, 0.3333, 0.0696], ["N", 0.8333, 0.6667, 0.0696], ["N", 0.8333, 0.1667, 0.0696], ["Ga", 0.0, 0.5, 0.1116], ["Ga", 0.1667, 0.8333, 0.1116], ["Ga", 0.0, 0.0, 0.1116], ["Ga", 0.1667, 0.3333, 0.1116], ["Ga", 0.3333, 0.6667, 0.1116], ["Ga", 0.3333, 0.1667, 0.1116], ["Ga", 0.5, 0.5, 0.1116], ["Ga", 0.6667, 0.8333, 0.1116], ["Ga", 0.5, 0.0, 0.1116], ["Ga", 0.6667, 0.3333, 0.1116], ["Ga", 0.8333, 0.6667, 0.1116], ["Ga", 0.8333, 0.1667, 0.1116], ["N", 0.1667, 0.6667, 0.1254], ["N", 0.3333, 1.0, 0.1254], ["N", 0.1667, 0.1667, 0.1254], ["N", 0.3333, 0.5, 0.1254], ["N", 0.5, 0.8333, 0.1254], ["N", 0.5, 0.3333, 0.1254], ["N", 0.6667, 0.6667, 0.1254], ["N", 0.8333, 1.0, 0.1254], ["N", 0.6667, 0.1667, 0.1254], ["N", 0.8333, 0.5, 0.1254], ["N", 0.0, 0.8333, 0.1254], ["N", 1.0, 0.3333, 0.1254], ["Ga", 0.1667, 0.6667, 0.1674], ["Ga", 0.3333, 1.0, 0.1674], ["Ga", 0.1667, 0.1667, 0.1674], ["Ga", 0.3333, 0.5, 0.1674], ["Ga", 0.5, 0.8333, 0.1674], ["Ga", 0.5, 0.3333, 0.1674], ["Ga", 0.6667, 0.6667, 0.1674], ["Ga", 0.8333, 1.0, 0.1674], ["Ga", 0.6667, 0.1667, 0.1674], ["Ga", 0.8333, 0.5, 0.1674], ["Ga", 0.0, 0.8333, 0.1674], ["Ga", 1.0, 0.3333, 0.1674], ["N", 0.0, 0.5, 0.1812], ["N", 0.1667, 0.8333, 0.1812], ["N", 0.0, 0.0, 0.1812], ["N", 0.1667, 0.3333, 0.1812], ["N", 0.3333, 0.6667, 0.1812], ["N", 0.3333, 0.1667, 0.1812], ["N", 0.5, 0.5, 0.1812], ["N", 0.6667, 0.8333, 0.1812], ["N", 0.5, 0.0, 0.1812], ["N", 0.6667, 0.3333, 0.1812], ["N", 0.8333, 0.6667, 0.1812], ["N", 0.8333, 0.1667, 0.1812], ["Ga", 0.0, 0.5, 0.2232], ["Ga", 0.1667, 0.8333, 0.2232], ["Ga", 0.0, 0.0, 0.2232], ["Ga", 0.1667, 0.3333, 0.2232], ["Ga", 0.3333, 0.6667, 0.2232], ["Ga", 0.3333, 0.1667, 0.2232], ["Ga", 0.5, 0.5, 0.2232], ["Ga", 0.6667, 0.8333, 0.2232], ["Ga", 0.5, 0.0, 0.2232], ["Ga", 0.6667, 0.3333, 0.2232], ["Ga", 0.8333, 0.6667, 0.2232], ["Ga", 0.8333, 0.1667, 0.2232], ["N", 0.1667, 0.6667, 0.237], ["N", 0.3333, 1.0, 0.237], ["N", 0.1667, 0.1667, 0.237], ["N", 0.3333, 0.5, 0.237], ["N", 0.5, 0.8333, 0.237], ["N", 0.5, 0.3333, 0.237], ["N", 0.6667, 0.6667, 0.237], ["N", 0.8333, 1.0, 0.237], ["N", 0.6667, 0.1667, 0.237], ["N", 0.8333, 0.5, 0.237], ["N", 0.0, 0.8333, 0.237], ["N", 1.0, 0.3333, 0.237], ["H", 0.3333, 1.0, 0.2589], ["H", 0.1667, 0.1667, 0.2589], ["H", 0.3333, 0.5, 0.2589], ["H", 0.5, 0.8333, 0.2589], ["H", 0.6667, 0.6667, 0.2589], ["H", 0.6667, 0.1667, 0.2589], ["H", 0.8333, 0.5, 0.2589], ["H", 0.0, 0.8333, 0.2589], ["H", 1.0, 0.3333, 0.2589], ["O", 0.4079, 0.213, 0.8892], ["La", 0.2883, 0.0561, 0.7992], ["O", 0.4296, 0.9416, 0.814], ["O", 0.0548, 0.7248, 0.899], ["Be", 0.425, 0.0603, 0.722], ["Be", 0.9203, 0.3108, 0.8591], ["La", 0.6699, 0.1221, 0.7998], ["O", 0.7808, 0.1969, 0.8457], ["Be", 0.4687, 0.7523, 0.8881], ["O", 0.5195, 0.341, 0.688], ["O", 0.4703, 0.5915, 0.6967], ["La", 0.6496, 0.1702, 0.6729], ["O", 0.9346, 0.4455, 0.8707], ["La", 0.8479, 0.4386, 0.9219], ["O", 0.6579, 0.3422, 0.6416], ["O", 0.4665, 0.6928, 0.8216], ["La", 0.3081, 0.3671, 0.6804], ["Be", 0.5857, 0.3421, 0.7185], ["Be", 0.5226, 0.6705, 0.7275], ["La", 0.4562, 0.0345, 0.8641], ["O", 0.0565, 0.8252, 0.7338], ["O", 0.6879, 0.2125, 0.9098], ["O", 0.8001, 0.6398, 0.9612], ["O", 0.1698, 0.8653, 0.9605], ["O", 0.667, 0.8238, 0.6426], ["O", 0.2041, 0.9073, 0.8574], ["O", 0.1581, 0.0092, 0.9122], ["O", 0.2106, 0.3731, 0.9636], ["La", 0.0656, 0.8656, 0.6861], ["Be", 0.1876, 0.3204, 0.8671], ["O", 0.6367, 0.9706, 0.7606], ["O", 0.8632, 0.6551, 0.6415], ["O", 0.8281, 0.1876, 0.6402], ["O", 0.1584, 0.5669, 0.6893], ["O", 0.9149, 0.0497, 0.724], ["O", 0.5245, 0.2132, 0.8254], ["O", 0.0035, 0.4913, 0.6417], ["Be", 0.5847, 0.8154, 0.8365], ["O", 0.8521, 0.1735, 0.9593], ["O", 0.9795, 0.4583, 0.7341], ["O", 0.6681, 0.9806, 0.7011], ["O", 0.3038, 0.2584, 0.7911], ["La", 0.8743, 0.7681, 0.8289], ["O", 0.3337, 0.9912, 0.7496], ["Be", 0.0611, 0.1533, 0.7123], ["O", 0.4255, 0.9464, 0.9098], ["La", 0.0503, 0.1865, 0.9367], ["Be", 0.6007, 0.8936, 0.731], ["Be", 0.9858, 0.4859, 0.6995], ["O", 0.3099, 0.3925, 0.8467], ["La", 0.2368, 0.7413, 0.9309], ["O", 0.2838, 0.1453, 0.9612], ["O", 0.9625, 0.9965, 0.6397], ["La", 0.1114, 0.2706, 0.804], ["La", 0.4752, 0.1662, 0.9346], ["O", 0.7807, 0.3557, 0.7868], ["O", 0.6707, 0.493, 0.7318], ["O", 0.9021, 0.1637, 0.7796], ["La", 0.4876, 0.4705, 0.8845], ["La", 0.8603, 0.799, 0.9237], ["O", 0.6776, 0.5166, 0.9149], ["O", 0.4965, 0.5777, 0.7554], ["O", 0.442, 0.765, 0.7283], ["O", 0.116, 0.1182, 0.6843], ["Be", 0.16, 0.9954, 0.9493], ["O", 0.375, 0.9966, 0.6905], ["La", 0.9191, 0.5858, 0.7649], ["Be", 0.1933, 0.8473, 0.7473], ["La", 0.4629, 0.4935, 0.8052], ["Be", 0.656, 0.5096, 0.9494], ["Be", 0.9155, 0.5623, 0.6554], ["O", 0.0076, 0.9802, 0.9603], ["O", 0.917, 0.578, 0.6878], ["O", 0.8575, 0.01, 0.9101], ["O", 0.1104, 0.2901, 0.6445], ["O", 0.9426, 0.8663, 0.8738], ["O", 0.6529, 0.3665, 0.9607], ["La", 0.401, 0.7765, 0.7823], ["Be", 0.1558, 0.5662, 0.657], ["O", 0.6856, 0.795, 0.7289], ["O", 0.9542, 0.6209, 0.8191], ["O", 0.0371, 0.273, 0.8565], ["O", 0.4826, 0.9873, 0.6422], ["O", 0.505, 0.0077, 0.9637], ["La", 0.8416, 0.9248, 0.7698], ["Be", 0.8173, 0.8951, 0.6539], ["O", 0.4909, 0.4548, 0.6427], ["O", 0.6659, 0.8172, 0.96], ["O", 0.2335, 0.4918, 0.7874], ["O", 0.1792, 0.7201, 0.7647], ["Be", 0.0979, 0.8812, 0.8844], ["O", 0.3755, 0.6534, 0.9605], ["La", 0.742, 0.4056, 0.8349], ["O", 0.837, 0.8506, 0.6838], ["Be", 0.0564, 0.1337, 0.6556], ["O", 0.3075, 0.6762, 0.8852], ["O", 0.7314, 0.8957, 0.8211], ["O", 0.7502, 0.6625, 0.7791], ["Be", 0.9479, 0.3146, 0.6554], ["O", 0.5806, 0.8719, 0.8675], ["O", 0.9031, 0.322, 0.6868], ["Be", 0.5339, 0.6901, 0.9462], ["La", 0.445, 0.7914, 0.6763], ["La", 0.8331, 0.2169, 0.7356], ["O", 0.0247, 0.5247, 0.9566], ["La", 0.849, 0.0262, 0.8622], ["Be", 0.2527, 0.1541, 0.8967], ["La", 0.6861, 0.5956, 0.6815], ["O", 0.1523, 0.3042, 0.7222], ["O", 0.642, 0.5482, 0.8452], ["O", 0.5819, 0.1996, 0.7242], ["Be", 0.7855, 0.921, 0.707], ["Be", 0.5096, 0.3203, 0.6521], ["Be", 0.3511, 0.0073, 0.6554], ["La", 0.6558, 0.998, 0.9302], ["Be", 0.3501, 0.5002, 0.9597], ["O", 0.5353, 0.7009, 0.9119], ["Be", 0.6443, 0.5873, 0.7534], ["La", 0.1359, 0.6624, 0.8556], ["O", 0.5052, 0.5216, 0.9593], ["La", 0.2183, 0.5256, 0.7384], ["O", 0.2072, 0.2677, 0.8963], ["O", 0.0325, 0.9826, 0.8033], ["O", 0.3742, 0.1664, 0.6436], ["O", 0.2005, 0.8759, 0.6443], ["O", 0.2965, 0.6288, 0.6414]]}, "definitions": "The barrier for holes is the channel's valence edge less the insulator's, and that for electrons is the insulator's conduction edge less the channel's. By our own rule, the glass's valence edge passes over one filled level for every 20 anions, which in oxides usually puts it 0.2 to 0.7 eV under the highest, and with nitrogen can put it further. Its conduction edge passes over up to as many empty levels that are spread over fewer than ten atoms.", "run_times": ["r²SCAN and HSE06 on the channel's crystal (4 atoms): 11 s on 16 vCPUs (Intel Xeon).", "melt, quench and vibrations of the glass with PET-MAD, 6 runs (108 atoms): 2,300 to 4,019 s each on 4 vCPUs (AMD EPYC).", "r²SCAN relaxation of the glass in the DFT code, 6 runs (108 atoms): 173 to 615 s each on 16 vCPUs (AMD EPYC, Intel Xeon).", "levels of the glass in the DFT code, once with HSE06 and twice with dielectric-dependent PBE0, 6 runs (108 atoms): 226 to 389 s each on 16 vCPUs (AMD EPYC, Intel Xeon).", "melt and quench of the insulator on the channel with PET-MAD, 10 runs (294 atoms): 801 to 4,355 s each on 16 vCPUs (AMD EPYC, Intel Xeon).", "r²SCAN relaxation of the stack in the DFT code, 10 runs (384 atoms): 479 to 1,226 s each on 16 vCPUs (AMD EPYC, Intel Xeon)."]}